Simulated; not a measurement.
{"material": "rutile TiO₂ with 2 Ta for Ti and 2 N for O in 8 formula units, in the lowest arrangement found, stress-free", "wanted": "its permittivity, soft modes and gap, as a capacitor's dielectric", "series": ["rutile TiO₂ with 2 M for Ti and 2 N for O in 8 formula units, in the lowest arrangement found, stress-free: M changes", "rutile TiO₂ with n times 1 Ta for Ti and 1 N for O, in the lowest arrangement found, stress-free: the share changes"], "method": "Plane-wave PAW DFT in VASP 6.6.1 (a patched build, r10), at 0 K and without spin, in a neutral periodic cell, Ti₆Ta₂O₁₄N₂. It has a cutoff of 600 eV, mostly the GW potentials, a correction for Pulay stress, and 16 k-points, moved a quarter of a step off Γ. The learned potential PET-MAD relaxed all 96 distinct arrangements of the added and missing atoms. It then searched for distortions from 222 shaken starts, and PBEsol relaxed its lowest 6 minima and went on from the lowest. The arrangements had two searches, of which the second and longer favoured symmetric ones, and replaced the first only if PBEsol put it 3 meV per formula unit lower. As the cell repeats, its added Ta atoms form endless rows of sites under 4.7 Å apart. Each functional relaxed the atoms and the lattice itself, and went on downhill wherever a vibration at Γ was unstable, alone or with a strain, whose stiffness was taken from the learned potential. So only distortions with this cell's period were tried. Force constants are by central differences: along all 69 directions in PBEsol, and along the soft and polar ones (14 in r²SCAN+rVV10 and 15 in the LDA) in the others, with PBEsol's between the rest. Optical permittivities and Born charges are by perturbation theory, which VASP doesn't have for meta-GGAs. So each permittivity that is labelled r²SCAN+rVV10 has that functional's structure and forces, but PBEsol's optical part and Born charges on that structure. For fields of 1 MV/cm, the atoms are relaxed at fixed strain under the field's forces on their zero-field Born charges, with the symmetry that the field leaves. Gaps are on a finer mesh through Γ. A hybrid's is for the r²SCAN+rVV10 structure, as PBEsol's gap there plus the hybrid's change from it on a coarse mesh. The dielectric-dependent hybrid is PBE0 with its share of exact exchange set to 1 over PBEsol's mean optical permittivity there.", "definitions": "Permittivities are relative and at fixed strain, for one domain with classical ions at 0 K, and have no part from moving walls, hopping defects or carriers. a, b and c are the conventional axes of the ideal rutile structure, as this cell deforms them. Where it shears them, values along a, b and c are along the three perpendicular directions that lie nearest to them. A mean is a third of the trace. A numerical range is for every force constant being 0.1 eV/Å² stiffer or softer, and a permittivity is given as over a value where a direction that carries a dipole is too flat to resolve. The permittivity between two fields is the change in electric displacement over the change in field, each applied to the relaxed cell. An axis's soft mode is the lowest transverse vibration that gives at least a tenth of the ions' permittivity along it, or else the one that gives most. Where several give about a tenth, a slight change in the forces can change which that is. A negative frequency is an imaginary one. A polar distortion is one that allows a polarisation which the ions on their ideal sites wouldn't, and may be only a dopant's off-centring. Shifts are from the nearest ideal sites, less the anions' mean shift. Their polarisation has no part from the electrons, and includes that of the atoms that move around a dopant or vacancy, which isn't ferroelectricity. Space groups hold within 0.012 Å, and coordinations are Hoppe's effective ones. A cell's framework is the bonds of the cations on Ti's sites, up to 1.3 times each one's mean length. The cell counts as its phase while it keeps most of the ideal framework's bonds, gains few others, and keeps roughly its shape, so it may be tilted, distorted, or rebuilt around a dopant.", "known_errors": ["Against measurements, where the first method is judged by marks that were set beforehand. In these checks alone, a cell with any polar distortion counts as having a 1/ε of 0, since none of the measured crystals is ferroelectric.", "1/ε of rutile, anatase, SnO₂ and GeO₂ at room temperature, in r²SCAN+rVV10, PBEsol and the LDA: 7 values are off by a mean 27%, 31% and 21%, or with signs −23%, −31% and −19% (mark 20%). That misses.", "1/ε of rutile, titanates and BaZrO₃ under 50 K, in r²SCAN+rVV10, PBEsol and the LDA: 6 values are off by a mean 32%, 49% and 31%, or with signs −27%, −49% and −2.7% (mark 20%). That misses.", "1/ε between undoped oxides or their axes, in r²SCAN+rVV10, PBEsol and the LDA: 20 changes are off by 23%, 24% and 26% of their mean size (mark 50%); the sign is right in 20, 20 and 20 of 20 (mark 80%). That passes. Scored again afterwards, with each polar cell's own permittivity: 20 changes are off by 24%, 26% and 26% of their mean size; the sign is right in 20, 19 and 20 of 20.", "1/ε with doping or alloying, in rutile, perovskites and MgO, where Al in rutile has only a sign, in r²SCAN+rVV10, PBEsol and the LDA: 7 changes are off by 132%, 122% and 136% of their mean size (mark 50%); the sign is right in 8, 5 and 7 of 10 (mark 80%). That misses. Scored again afterwards, with each polar cell's own permittivity: 7 changes are off by 62%, 72% and 63% of their mean size; the sign is right in 8, 6 and 7 of 10.", "SrTiO₃'s permittivity between ±1 MV/cm at room temperature, from a fit that is probably extrapolated, and which of two directions in rutile a field lowers more, in r²SCAN+rVV10, PBEsol and the LDA: 1 value is off by 39%, 54% and 17%, or with signs 39%, 54% and 17% (mark 30%); the sign is right in 1, 1 and 1 of 1 (mark 100%). That misses.", "Undoped oxides' soft modes at room temperature, in r²SCAN+rVV10, PBEsol and the LDA: 11 values are off by a mean 17%, 27% and 15%, or with signs −14%, −27% and −9% (mark 15%). That misses.", "Undoped oxides' lattice constants at room temperature, in r²SCAN+rVV10, PBEsol and the LDA: 12 values are off by a mean 0.2%, 0.3% and 1.2%, or with signs −0.2%, −0.3% and −1.2% (mark 0.5%). That passes.", "Undoped oxides' optical permittivity, which for the first method is PBEsol's on its structure, in r²SCAN+rVV10, PBEsol and the LDA: 7 values are off by a mean 15%, 16% and 15%, or with signs 15%, 16% and 15% (mark 10%). That misses.", "Undoped oxides' gaps, mostly optical ones, in HSE06, the dielectric-dependent hybrid, r²SCAN+rVV10, PBEsol and the LDA: 18 values are off by a mean 8%, 6%, 29%, 42% and 40%, or with signs −2.6%, 3.0%, −29%, −42% and −40% (mark 10%); 11 changes are off by 38%, 20%, 38%, 48% and 43% of their mean size (mark 50%); the sign is right in 10, 11, 10, 9 and 10 of 11 (mark 80%). That passes.", "Undoped rutile TiO₂ is much too soft here. Its permittivity in r²SCAN+rVV10 is about 270 along a and 440 along c, against a measured 90 and 167 at room temperature, and 115 and 251 at 4 K (Samara and Peercy). So it probably turns polar too readily with strain or dopants. In PBEsol even the stress-free crystal distorts, by its vibration at (½, ½, ¼), which the real one doesn't.", "A ferroelectric cell's permittivity is that of one frozen domain. So a dopant or strain that makes it more polar can lower it here, and yet raise it at room temperature, by bringing the Curie point nearer. No such permittivity has a check against measurements.", "A finer k-mesh moved a soft mode's force constant by up to 0.1 eV/Å² in rutile, anatase and SrTiO₃, which is about 3% of a permittivity of 100, and 30% of one of 1,000. Equivalent axes can differ by as much. Four cases were repeated whole on finer meshes, which moved their gaps by under 1%.", "In the first 63 repeats in Quantum ESPRESSO, with other potentials, PBEsol's 1/ε differed by a median 3%. Soft crystals differed more: KTaO₃'s permittivity was about 330 here and 2,500 there, and BaO's 109 and 75.", "A doped cell is one arrangement, and not an average over them. So the arrangement, and the cell's shape, can decide the sign of a change, and of a trend with the share.", "The learned potential slightly favours polar forms. Of the first 135 cells that were searched again from another seed, two ended lower, by 1 and 4 meV per formula unit. "], "doubts": ["Some of these results are doubtful; see the notes after them."], "static_permittivity_along_a_b_c": {"r²SCAN+rVV10": [154, 147, 143], "PBEsol": [175, 161, 168], "LDA": [140, 135, 136]}, "mean_static_permittivity": {"r²SCAN+rVV10": 148, "PBEsol": 168, "LDA": 137}, "principal_static_permittivities": {"r²SCAN+rVV10": [117, 147, 181], "PBEsol": [117, 161, 225], "LDA": [119, 135, 157]}, "optical_permittivity_along_a_b_c": {"PBEsol on the r²SCAN+rVV10 structure": [7.55, 7.55, 8.96], "PBEsol": [7.49, 7.47, 8.89], "LDA": [7.65, 7.67, 9.07]}, "along a (the most polarisable axis in PBEsol)": {"static_permittivity's_numerical_range": {"r²SCAN+rVV10": [144, 167], "PBEsol": [160, 195], "LDA": [132, 150]}, "permittivity_between_fields_of_±1_MV_per_cm": {"r²SCAN+rVV10": 145, "PBEsol": 169, "LDA": 132}, "polarisation_gained_in_each_field_uC_per_cm2": {"r²SCAN+rVV10": [11.37, 14.09], "PBEsol": [12.84, 16.86], "LDA": [10.86, 12.28]}, "energy_stored_in_each_field_J_per_cm3": {"r²SCAN+rVV10": [5.27, 6.94], "PBEsol": [5.92, 8.48], "LDA": [5.16, 6.03]}}, "soft_mode_along_a_b_c_per_cm": {"r²SCAN+rVV10": [52, 45, 183], "PBEsol": [48, 42, 105], "LDA": [151, 46, 184]}, "its_share_of_the_ions'_permittivity": {"r²SCAN+rVV10": [0.1, 0.12, 0.53], "PBEsol": [0.2, 0.16, 0.12], "LDA": [0.49, 0.11, 0.55]}, "the_cell's_lowest_and_highest_optical_vibration_per_cm": {"PBEsol": [42, 915]}, "gap_eV": {"r²SCAN+rVV10": 2.05, "PBEsol": 1.74, "LDA": 1.69, "HSE06": 3.07, "dielectric-dependent hybrid": 2.76}, "dielectric-dependent_hybrid's_share_of_exact_exchange": 0.125, "space_group": {"r²SCAN+rVV10": "P1, whose arrangement is itself polar", "PBEsol": "P1, whose arrangement is itself polar", "LDA": "P1, whose arrangement is itself polar"}, "a_b_c_A": {"r²SCAN+rVV10": [4.647, 4.646, 2.993], "PBEsol": [4.656, 4.656, 2.983], "LDA": [4.616, 4.615, 2.962]}, "angles_deg": {"r²SCAN+rVV10": [90.0, 90.1, 90.0], "PBEsol": [90.1, 90.1, 90.1], "LDA": [90.0, 90.1, 90.0]}, "volume_per_formula_unit_A3": {"r²SCAN+rVV10": 32.31, "PBEsol": 32.32, "LDA": 31.55}, "mean_polar_shift_of_Ti_along_a_b_c_A": {"r²SCAN+rVV10": [0.019, 0.031, -0.048], "PBEsol": [0.022, 0.036, -0.057], "LDA": [0.014, 0.026, -0.044]}, "polarisation_of_the_ions'_shifts_by_formal_charges_uC_per_cm2": {"r²SCAN+rVV10": 8.8, "PBEsol": 10.7, "LDA": 8.0}, "what_explains_them_in_r²SCAN+rVV10": {"by_element": {"Ta": {"mean_bond_A": 1.997, "shortest_bond_A": 1.959, "coordination": 5.9, "largest_shift_A": 0.06, "mean_PBEsol_born_charge_along_a_b_c_e": [7.7, 7.85, 8.7]}, "Ti": {"mean_bond_A": 1.964, "shortest_bond_A": 1.86, "coordination": 5.8, "largest_shift_A": 0.13, "mean_PBEsol_born_charge_along_a_b_c_e": [5.93, 5.85, 7.35]}, "N": {"largest_shift_A": 0.04, "mean_PBEsol_born_charge_along_a_b_c_e": [-3.77, -3.94, -4.69]}, "O": {"largest_shift_A": 0.07, "mean_PBEsol_born_charge_along_a_b_c_e": [-3.1, -3.06, -3.72]}}, "framework's_bonds": {"ideal": 48, "lost": 0, "new": 0}, "valence_edge": {"over_the_mean_potential_at_the_oxygen_cores_eV": 123.14, "elements'_shares": {"O": 0.61, "N": 0.28, "Ti": 0.1}}, "conduction_edge": {"over_the_mean_potential_at_the_oxygen_cores_eV": 125.19, "elements'_shares": {"Ti": 0.87, "Ta": 0.09}}}, "changes": {"from": "rutile TiO₂, stress-free", "1000 over the mean static permittivity": {"r²SCAN+rVV10": 3.6, "PBEsol": 3.9, "LDA": 3.2, "methods_agree_on_the_sign": "yes"}, "the permittivity between fields of ±1 MV/cm along the most polarisable axis": {"r²SCAN+rVV10": -159.0, "PBEsol": -246.0, "LDA": -140.0, "methods_agree_on_the_sign": "yes"}, "the gap, in eV": {"r²SCAN+rVV10": -0.16, "PBEsol": -0.13, "LDA": -0.15, "HSE06": -0.33, "dielectric-dependent hybrid": -0.24, "methods_agree_on_the_sign": "yes"}}, "second_code": {"method": "PBEsol in Quantum ESPRESSO 7.5, with PseudoDojo's norm-conserving potentials at 100 Ry, on VASP's PBEsol structure and k-points. It has its own optical permittivity, Born charges and forces, with the ions free only along VASP's responses to fields. A negative inverse means that this structure is unstable there.", "1000_over_each_principal_static_permittivity": {"VASP": [4.4, 6.2, 8.6], "Quantum ESPRESSO": [4.3, 6.3, 8.4]}, "mean_optical_permittivity": {"VASP": 7.95, "Quantum ESPRESSO": 7.83}, "its_pressure_less_VASP's_GPa": -1.0}, "r²SCAN+rVV10_structure": {"cell_A": [[4.646, 4.645, -0.004], [4.648, -4.648, -0.001], [-4.644, 0.003, -5.982]], "fractional_positions": {"Ta": "0.3730 0.8819 0.7487; 0.4920 0.4951 0.0005", "Ti": "0.1228 0.6101 0.2361; 0.8835 0.3864 0.7578; 0.2590 0.2414 0.4995; 0.6398 0.1317 0.2672; 0.0049 0.0029 0.0098; 0.7589 0.7638 0.5146", "N": "0.3765 0.1775 0.7439; 0.1898 0.5034 0.9976", "O": "0.3778 0.5683 0.7452; 0.0499 0.7466 0.5024; 0.4425 0.7421 0.4940; 0.1165 0.3159 0.2413; 0.1210 0.9312 0.2491; 0.8690 0.0694 0.7481; 0.8686 0.6815 0.7477; 0.5490 0.2483 0.4904; 0.9436 0.2535 0.4998; 0.6285 0.4272 0.2500; 0.2999 0.9945 0.9990; 0.6958 0.9959 0.0017; 0.6322 0.8269 0.2568; 0.8055 0.5044 0.9991"}}, "notes_on_the_results": {"doubts": ["In r²SCAN+rVV10 and PBEsol the cell is polar, so its permittivity may be a frozen ferroelectric's, and far from that at room temperature."]}, "run_times": ["a search with the learned potential PET-MAD, 3 runs (24 atoms): 149 to 204 s each on 16 vCPUs (AMD EPYC).", "a search with the learned potential PET-MAD, 3 runs (24 atoms): 134 to 185 s each on 32 vCPUs (AMD EPYC).", "PBEsol permittivity and Born charges by perturbation theory in Quantum ESPRESSO (24 atoms): 3,783 s on 16 vCPUs (AMD EPYC).", "PBEsol forces on displaced atoms in Quantum ESPRESSO, 3 runs (24 atoms): 689 to 887 s each on 16 vCPUs (AMD EPYC)."]}